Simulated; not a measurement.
{"material": "Sr₀.₅Ca₀.₅HfO₃/SrSn₀.₇₅Ti₀.₂₅O₃ on GdScO₃(001)", "family": "junctions of perovskite oxides", "design": {"substrate": "GdScO3", "face": "001", "first": "Sr0.5Ca0.5HfO3", "second": "SrSn0.75Ti0.25O3"}, "junction": "Sr₀.₅Ca₀.₅HfO₃/SrSn₀.₇₅Ti₀.₂₅O₃ on GdScO₃(001)", "structure": "perovskite", "substrate": "GdScO₃", "face": "(001)", "method": {"program": "dft", "version": "0.2.0 for most permittivities and relaxations of superlattices", "settings": "PAW at 520 eV. Each layer is relaxed in r²SCAN as a strained bulk crystal. Its band edges are those of a dielectric-dependent hybrid, which is PBE0 with its share of exact exchange set once to the inverse of the layer's electronic permittivity in r²SCAN. r²SCAN adds the shifts from a finer k-mesh and from spin–orbit coupling. The potentials at the atoms of an r²SCAN superlattice line up the two layers, whose middles are held while the interfaces relax, and the barriers are the mean of its two interfaces'."}, "check_against_measurements": {"summary": "The barrier for holes was compared with five measured junctions (Schafranek et al., 2011; Treske et al., 2015; Baniecki et al., 2017; Kim et al., 2019; Hoffmann et al., 2026), which are too few for a verdict. Two of the five are photoemission values that their authors think 0.3 and 0.4 eV too small, and two more junctions were left out since laboratories disagree. Its mean error was 0.58 eV in a value, more than the measured values' mean size of 0.34 eV, and 0.43 eV in a change between two junctions, which beats predicting no change (0.73 eV) only through one of the five. Two barriers calculated as 1.1 eV were measured as 0.16 and 0.30 eV, and one calculated as −0.54 eV as 0.15 eV. HSE06, which hadn't been chosen beforehand, did better on the same five, with 0.37 eV in a value and 0.16 eV in a change. The barrier for electrons did worse than predicting no change, with a mean error of 1.2 eV on six junctions, whose values were derived from valence offsets and gaps, or from tunnelling fits that their authors call underestimates (Kim et al., 2017 and 2019; Cho et al., 2021). Alloys and the gaps are unchecked.", "properties": {"barrier for holes": {"bar": "missed, with too few cases, an error in a change of 0.43 eV, against a bar of 0.35 and 0.73 for predicting no change, and an error in a value of 0.58 eV, against a bar of 0.17", "least_change_taken_as_resolved": "0.75 eV"}}, "failed": {"barrier for electrons": "an error in a change of 0.83 eV, against a bar of 0.13 and 0.27 for predicting no change"}}, "warnings": "An alloy is one small ordered cell, the interfaces are undoped, and the atoms don't vibrate. Whether a layer could be grown, or would relax its strain, separate or take another structure, is untested. Each bulk layer keeps a centre of inversion, so a ferroelectric is calculated unpolarised. The superlattice's free planes can polarise. In five junctions with a titanate, barring their moves in the plane changed the r²SCAN line-up by up to 0.05 eV. Relaxed in the DFT code's r²SCAN, eleven alloys' lattice constants lay from 0.1% below to 0.8% above the interpolated ones, so an alloy's strains can be out by that much. Two B cations in equal amounts are in rock-salt order, whose gap may be far from a random alloy's. The layers share an AO plane at one interface and a BO₂ plane at the other, and the barriers are the mean of the two. Those planes leave no charge even where the cations' valences differ, so any electron gas is left out.", "definitions": "The barrier for electrons is the second layer's conduction edge less the first's, and that for holes is the first's valence edge less the second's. Of the four methods, the last is the result, and the only one that the check against measurements speaks of. The substrate only sets the lattice in the plane. Strain is positive under tension, against a lattice that in an alloy is interpolated linearly between calculated ones.", "barriers_from_the_first_layer_into_the_second_eV": {"r²SCAN": {"electrons": -0.965, "holes": 0.023}, "HSE06": {"electrons": -1.117, "holes": 0.05}, "dielectric-dependent hybrid": {"electrons": -1.161, "holes": 0.018}, "that hybrid with spin–orbit coupling": {"electrons": -1.127, "holes": 0.05}}, "calculated_alignment": "between straddling and staggered, as one barrier is under 0.1 eV", "layers": [{"material": "Sr₀.₅Ca₀.₅HfO₃", "is_an_ordered_model_of_an_alloy": true, "strains_along_the_cell_vectors_in_the_plane_percent": [-1.91, -1.91], "principal_strains_in_the_plane_percent": [-1.91, -1.91], "strain_along_the_growth_percent": 1.63, "mean_bonds_A": {"Hf–O": 2.07}, "mean_B_O_B_angles_degrees": {"in the plane": 149.3, "across the plane": 155.2}, "electronic_permittivity_r2scan": 4.1, "share_of_exact_exchange": 0.244, "orbitals_of_the_edges_r2scan": {"valence": {"O 2p": 0.979, "Hf 5p": 0.008, "Hf 4f": 0.01}, "conduction": {"O 2p": 0.034, "Hf 5d": 0.965}}, "gap_eV": {"r²SCAN": 4.669, "HSE06": 5.757, "dielectric-dependent hybrid": 6.449, "that hybrid with spin–orbit coupling": 6.388}, "structure_before_relaxing_A": {"symbols": ["O", "O", "O", "O", "O", "O", "O", "O", "O", "O", "O", "O", "Hf", "Hf", "Hf", "Hf", "Sr", "Ca", "Sr", "Ca"], "cell": [[5.601, 0.0, 0.0], [0.0, 5.601, 0.0], [0.0, 0.0, 8.169936]], "positions": [[1.260225, 1.540275, -0.204227], [4.060725, 1.260225, 0.204227], [1.540275, 4.340775, -0.204227], [4.340775, 4.060725, 0.204227], [0.280079, 0.0, 2.042484], [2.520421, 2.8005, 2.042484], [1.260225, 1.540275, 4.289195], [4.060725, 1.260225, 3.880741], [1.540275, 4.340775, 4.289195], [4.340775, 4.060725, 3.880741], [-0.280079, 0.0, 6.127452], [3.080579, 2.8005, 6.127452], [0.0, 0.0, 0.0], [2.8005, 2.8005, 0.0], [0.0, 0.0, 4.084968], [2.8005, 2.8005, 4.084968], [2.8005, 0.0, 2.042484], [0.0, 2.8005, 2.042484], [2.8005, 0.0, 6.127452], [0.0, 2.8005, 6.127452]]}, "structure_after_relaxing_A": {"symbols": ["O", "O", "O", "O", "O", "O", "O", "O", "O", "O", "O", "O", "Hf", "Hf", "Hf", "Hf", "Sr", "Ca", "Sr", "Ca"], "cell": [[5.601, 0.0, 0.0], [0.0, 5.601, 0.0], [0.0, 0.0, 8.207718]], "positions": [[1.090317, 1.710026, 7.785664], [3.892647, 1.093592, 0.20684], [1.708353, 4.507408, 8.000878], [4.510683, 3.890974, 0.422054], [0.351375, 0.266025, 2.05193], [2.33752, 2.785949, 2.05193], [1.090317, 1.710026, 4.525914], [3.892647, 1.093592, 3.897019], [1.708353, 4.507408, 4.3107], [4.510683, 3.890974, 3.681805], [5.249625, -0.266025, 6.155789], [3.26348, 2.815051, 6.155789], [-0.0, 0.0, 0.0], [2.8005, 2.8005, 0.0], [-0.0, 0.0, 4.103859], [2.8005, 2.8005, 4.103859], [2.839143, -0.175658, 2.05193], [0.006272, 2.621877, 2.05193], [2.761857, 0.175658, 6.155789], [-0.006272, 2.979123, 6.155789]]}}, {"material": "SrSn₀.₇₅Ti₀.₂₅O₃", "is_an_ordered_model_of_an_alloy": true, "strains_along_the_cell_vectors_in_the_plane_percent": [-1.27, -1.27], "principal_strains_in_the_plane_percent": [-1.27, -1.27], "strain_along_the_growth_percent": 1.54, "mean_bonds_A": {"Sn–O": 2.044, "Ti–O": 1.964}, "mean_B_O_B_angles_degrees": {"in the plane": 159.5, "across the plane": 171.4}, "electronic_permittivity_r2scan": 4.22, "share_of_exact_exchange": 0.237, "orbitals_of_the_edges_r2scan": {"valence": {"O 2p": 0.993}, "conduction": {"O 2s": 0.227, "O 2p": 0.186, "Sn 5s": 0.43, "Ti 4s": 0.018, "Ti 3d": 0.041, "Sr 4s": 0.007, "Sr 5s": 0.087}}, "gap_eV": {"r²SCAN": 3.727, "HSE06": 4.691, "dielectric-dependent hybrid": 5.306, "that hybrid with spin–orbit coupling": 5.31}, "structure_before_relaxing_A": {"symbols": ["O", "O", "O", "O", "O", "O", "O", "O", "O", "O", "O", "O", "Sn", "Sn", "Sn", "Ti", "Sr", "Sr", "Sr", "Sr"], "cell": [[5.601, 0.0, 0.0], [0.0, 5.601, 0.0], [0.0, 0.0, 8.084723]], "positions": [[1.260225, 1.540275, -0.202114], [4.060725, 1.260225, 0.202114], [1.540275, 4.340775, -0.202114], [4.340775, 4.060725, 0.202114], [0.280056, 0.0, 2.021181], [2.520444, 2.8005, 2.021181], [1.540275, 1.260225, 4.244475], [4.340775, 1.540275, 3.840247], [1.260225, 4.060725, 4.244475], [4.060725, 4.340775, 3.840247], [-0.280056, 0.0, 6.063542], [3.080556, 2.8005, 6.063542], [0.0, 0.0, 0.0], [2.8005, 2.8005, 0.0], [0.0, 0.0, 4.042361], [2.8005, 2.8005, 4.042361], [2.8005, 0.0, 2.021181], [0.0, 2.8005, 2.021181], [2.8005, 0.0, 6.063542], [0.0, 2.8005, 6.063542]]}, "structure_after_relaxing_A": {"symbols": ["O", "O", "O", "O", "O", "O", "O", "O", "O", "O", "O", "O", "Sn", "Sn", "Sn", "Ti", "Sr", "Sr", "Sr", "Sr"], "cell": [[5.601, 0.0, 0.0], [0.0, 5.601, 0.0], [0.026865, -0.031349, 8.146306]], "positions": [[1.12056, 1.676246, 8.001647], [3.88745, 1.088283, 0.001114], [1.740414, 4.481368, 8.145192], [4.507305, 3.893405, 0.144659], [0.12259, 0.110822, 2.044418], [2.705786, 2.693834, 2.090703], [1.621675, 1.241428, 4.20862], [4.36056, 1.596314, 4.069339], [1.267304, 3.973337, 4.076967], [4.006189, 4.328223, 3.937686], [5.505274, -0.142171, 6.101888], [2.922078, 2.875817, 6.055603], [-0.0, -0.0, -0.0], [2.8005, 2.8005, -0.0], [0.013432, -0.015675, 4.073153], [2.813932, 2.784825, 4.073153], [2.803159, 0.002196, 2.081166], [0.027582, 2.777477, 2.097444], [2.824706, -0.033545, 6.06514], [-0.000717, 2.792174, 6.048862]]}}], "superlattice": {"thicknesses_A": {"Sr₀.₅Ca₀.₅HfO₃": 22.6, "SrSn₀.₇₅Ti₀.₂₅O₃": 26.5}, "atoms_held": [1, 3, 6, 8, 11, 14, 17, 20, 23, 26, 29, 31, 34, 36, 39, 42, 45, 48, 51, 53, 56, 59, 63, 66, 70, 73, 76, 79, 82, 85, 89, 92, 95, 98, 102, 105, 108, 111, 115, 118], "structure_before_relaxing_A": {"symbols": ["O", "O", "O", "O", "O", "O", "O", "O", "O", "O", "O", "O", "O", "O", "O", "O", "O", "O", "O", "O", "O", "O", "O", "O", "O", "O", "O", "O", "O", "O", "O", "O", "O", "Hf", "Hf", "Hf", "Hf", "Hf", "Hf", "Hf", "Hf", "Hf", "Hf", "Hf", "Sr", "Sr", "Sr", "Ca", "Ca", "Ca", "Sr", "Sr", "Ca", "Ca", "Ca", "O", "O", "O", "O", "O", "O", "O", "O", "O", "O", "O", "O", "O", "O", "O", "O", "O", "O", "O", "O", "O", "O", "O", "O", "O", "O", "O", "O", "O", "O", "O", "O", "O", "O", "O", "O", "O", "O", "O", "Sn", "Sn", "Sn", "Sn", "Sn", "Sn", "Sn", "Sn", "Sn", "Sn", "Ti", "Ti", "Ti", "Sr", "Sr", "Sr", "Sr", "Sr", "Sr", "Sr", "Sr", "Sr", "Sr", "Sr", "Sr", "Sr"], "cell": [[5.601, 0.0, 0.0], [0.0, 5.601, 0.0], [0.087311, -0.101884, 49.046719]], "positions": [[1.177628, 1.608142, 48.624665], [1.090317, 1.710026, 7.785664], [1.090317, 1.710026, 15.993382], [3.892647, 1.093592, 8.414558], [3.892647, 1.093592, 16.622276], [1.795664, 4.405524, 48.839879], [1.708353, 4.507408, 8.000878], [1.708353, 4.507408, 16.208596], [4.510683, 3.890974, 8.629772], [4.510683, 3.890974, 16.83749], [0.351375, 0.266025, 2.05193], [0.351375, 0.266025, 10.259648], [0.351375, 0.266025, 18.467366], [2.33752, 2.785949, 2.05193], [2.33752, 2.785949, 10.259648], [2.33752, 2.785949, 18.467366], [1.090317, 1.710026, 4.525914], [1.090317, 1.710026, 12.733632], [1.090317, 1.710026, 20.94135], [3.892647, 1.093592, 3.897019], [3.892647, 1.093592, 12.104737], [3.892647, 1.093592, 20.312455], [1.708353, 4.507408, 4.3107], [1.708353, 4.507408, 12.518418], [1.708353, 4.507408, 20.726136], [4.510683, 3.890974, 3.681805], [4.510683, 3.890974, 11.889523], [4.510683, 3.890974, 20.097241], [5.249625, 5.334975, 6.155789], [5.249625, 5.334975, 14.363507], [3.26348, 2.815051, 6.155789], [3.26348, 2.815051, 14.363507], [3.26348, 2.815051, 22.571225], [0.0, 0.0, -0.0], [5.601, 0.0, 8.207718], [5.601, 0.0, 16.415436], [2.8005, 2.8005, 8.207718], [2.8005, 2.8005, 16.415436], [5.601, 0.0, 4.103859], [5.601, 0.0, 12.311577], [5.601, 0.0, 20.519295], [2.8005, 2.8005, 4.103859], [2.8005, 2.8005, 12.311577], [2.8005, 2.8005, 20.519295], [2.839143, 5.425342, 2.05193], [2.839143, 5.425342, 10.259648], [2.839143, 5.425342, 18.467366], [0.006272, 2.621877, 2.05193], [5.607272, 2.621877, 10.259648], [5.607272, 2.621877, 18.467366], [2.761857, 0.175658, 6.155789], [2.761857, 0.175658, 14.363507], [5.594728, 2.979123, 6.155789], [5.594728, 2.979123, 14.363507], [5.594728, 2.979123, 22.571225], [1.100412, 1.699758, 24.463142], [1.127277, 1.668409, 32.609448], [1.154142, 1.63706, 40.755754], [3.894167, 1.080446, 24.608915], [3.921032, 1.049097, 32.755221], [3.947897, 1.017748, 40.901527], [3.88745, 1.088283, 0.001114], [1.720266, 4.50488, 24.606687], [1.747131, 4.473531, 32.752993], [1.773996, 4.442182, 40.899299], [4.514022, 3.885568, 24.75246], [4.540887, 3.854219, 32.898766], [4.567752, 3.82287, 41.045072], [4.507305, 3.893405, 0.144659], [0.129307, 0.102985, 26.652219], [0.156172, 0.071636, 34.798525], [0.183037, 0.040287, 42.944831], [2.712503, 2.685997, 26.698504], [2.739368, 2.654648, 34.84481], [2.766233, 2.623299, 42.991116], [1.628392, 1.233591, 28.816421], [1.655257, 1.202242, 36.962727], [1.682122, 1.170893, 45.109033], [4.367277, 1.588477, 28.67714], [4.394142, 1.557128, 36.823446], [4.421007, 1.525779, 44.969752], [1.274021, 3.9655, 28.684768], [1.300886, 3.934151, 36.831074], [1.327751, 3.902802, 44.97738], [4.012906, 4.320386, 28.545487], [4.039771, 4.289037, 36.691793], [4.066636, 4.257688, 44.838099], [5.485126, 5.482341, 22.563383], [5.511991, 5.450992, 30.709689], [5.538856, 5.419643, 38.855995], [5.565721, 5.388294, 47.002301], [2.928795, 2.86798, 30.663404], [2.95566, 2.836631, 38.80971], [2.982525, 2.805282, 46.956016], [5.607717, -0.007837, 24.607801], [5.634582, -0.039186, 32.754107], [5.661447, -0.070535, 40.900413], [2.807217, 2.792663, 24.607801], [2.834082, 2.761314, 32.754107], [2.860947, 2.729965, 40.900413], [2.8005, 2.8005, 0.0], [5.621149, -0.023512, 28.680954], [5.648014, -0.054861, 36.82726], [5.674879, -0.08621, 44.973566], [2.820649, 2.776988, 28.680954], [2.847514, 2.745639, 36.82726], [2.874379, 2.71429, 44.973566], [2.809876, -0.005641, 26.688967], [2.836741, -0.03699, 34.835273], [2.863606, -0.068339, 42.981579], [5.635299, 2.76964, 26.705245], [5.662164, 2.738291, 34.851551], [0.088029, 2.706942, 42.997857], [2.804558, -0.010033, 22.526635], [2.831423, -0.041382, 30.672941], [2.858288, -0.072731, 38.819247], [2.885153, 5.49692, 46.965553], [5.607, 2.784337, 30.656663], [5.633865, 2.752988, 38.802969], [5.66073, 2.721639, 46.949275]]}, "structure_after_relaxing_A": {"symbols": ["O", "O", "O", "O", "O", "O", "O", "O", "O", "O", "O", "O", "O", "O", "O", "O", "O", "O", "O", "O", "O", "O", "O", "O", "O", "O", "O", "O", "O", "O", "O", "O", "O", "Hf", "Hf", "Hf", "Hf", "Hf", "Hf", "Hf", "Hf", "Hf", "Hf", "Hf", "Sr", "Sr", "Sr", "Ca", "Ca", "Ca", "Sr", "Sr", "Ca", "Ca", "Ca", "O", "O", "O", "O", "O", "O", "O", "O", "O", "O", "O", "O", "O", "O", "O", "O", "O", "O", "O", "O", "O", "O", "O", "O", "O", "O", "O", "O", "O", "O", "O", "O", "O", "O", "O", "O", "O", "O", "O", "Sn", "Sn", "Sn", "Sn", "Sn", "Sn", "Sn", "Sn", "Sn", "Sn", "Ti", "Ti", "Ti", "Sr", "Sr", "Sr", "Sr", "Sr", "Sr", "Sr", "Sr", "Sr", "Sr", "Sr", "Sr", "Sr"], "cell": [[5.601, 0.0, 0.0], [0.0, 5.601, 0.0], [0.087311, -0.101884, 49.046719]], "positions": [[1.193663, 1.590473, 48.765046], [1.090317, 1.710026, 7.785664], [1.091792, 1.712702, 15.993417], [3.892647, 1.093592, 8.414558], [3.889463, 1.094644, 16.61503], [1.790561, 4.391695, 48.901401], [1.708353, 4.507408, 8.000878], [1.707448, 4.510678, 16.216274], [4.510683, 3.890974, 8.629772], [4.510704, 3.895551, 16.846634], [0.294959, 0.254907, 2.053996], [0.351375, 0.266025, 10.259648], [0.34038, 0.280366, 18.471697], [2.378354, 2.764679, 2.047534], [2.33752, 2.785949, 10.259648], [2.344569, 2.780463, 18.473763], [1.090822, 1.708197, 4.508213], [1.090317, 1.710026, 12.733632], [1.063587, 1.74639, 20.936907], [3.876057, 1.069723, 3.922709], [3.892647, 1.093592, 12.104737], [3.887146, 1.10289, 20.343992], [1.714564, 4.507595, 4.283409], [1.708353, 4.507408, 12.518418], [1.730878, 4.544201, 20.690811], [4.531467, 3.869853, 3.683947], [4.510683, 3.890974, 11.889523], [4.509928, 3.901993, 20.129356], [5.254777, 5.328832, 6.156886], [5.249625, 5.334975, 14.363507], [3.260615, 2.820273, 6.152086], [3.26348, 2.815051, 14.363507], [3.21022, 2.839477, 22.583605], [0.00822, -0.008806, 0.016082], [5.601, 0.0, 8.207718], [5.600212, 0.006008, 16.416134], [2.8005, 2.8005, 8.207718], [2.801513, 2.804087, 16.417977], [5.595345, -0.003841, 4.110392], [5.601, 0.0, 12.311577], [5.607533, 0.011488, 20.518926], [2.812827, 2.79913, 4.098485], [2.8005, 2.8005, 12.311577], [2.784526, 2.80688, 20.527064], [2.834045, 5.446098, 2.029652], [2.839143, 5.425342, 10.259648], [2.84261, 5.436662, 18.475048], [0.032945, 2.632074, 2.017685], [5.607272, 2.621877, 10.259648], [5.60739, 2.637135, 18.489659], [2.75825, 0.171577, 6.150756], [2.761857, 0.175658, 14.363507], [5.595317, 2.971856, 6.147125], [5.594728, 2.979123, 14.363507], [5.564075, 2.969942, 22.622532], [1.114867, 1.695027, 24.265579], [1.127277, 1.668409, 32.609448], [1.153756, 1.638632, 40.738782], [3.908936, 1.100801, 24.772073], [3.921032, 1.049097, 32.755221], [3.953326, 1.025082, 40.916579], [3.89682, 1.117968, 0.098162], [1.691985, 4.481969, 24.508073], [1.747131, 4.473531, 32.752993], [1.775149, 4.445678, 40.882771], [4.496381, 3.917432, 24.908981], [4.540887, 3.854219, 32.898766], [4.561098, 3.831497, 41.063942], [4.47939, 3.892048, 0.354146], [0.260428, 0.129446, 26.647444], [0.156172, 0.071636, 34.798525], [0.234429, 0.044073, 42.944981], [2.600289, 2.689872, 26.70418], [2.739368, 2.654648, 34.84481], [2.71221, 2.621916, 42.988104], [1.59354, 1.26461, 28.878046], [1.655257, 1.202242, 36.962727], [1.621574, 1.232221, 45.165968], [4.322524, 1.533619, 28.63338], [4.394142, 1.557128, 36.823446], [4.374531, 1.48848, 44.909535], [1.313133, 3.995523, 28.734587], [1.300886, 3.934151, 36.831074], [1.374744, 3.958392, 45.025976], [4.067699, 4.262035, 28.49836], [4.039771, 4.289037, 36.691793], [4.10461, 4.21901, 44.763913], [5.310723, 5.35263, 22.574455], [5.479496, 5.450533, 30.707685], [5.538856, 5.419643, 38.855995], [5.446223, 5.375613, 46.995622], [2.964491, 2.868567, 30.664003], [2.95566, 2.836631, 38.80971], [3.099773, 2.807358, 46.945831], [5.594983, 0.003932, 24.599563], [5.634582, -0.039186, 32.754107], [5.665049, -0.067863, 40.901842], [2.821128, 2.804933, 24.625022], [2.834082, 2.761314, 32.754107], [2.856599, 2.732387, 40.901345], [2.781999, 2.792648, -0.004074], [5.628344, -0.030737, 28.674822], [5.648014, -0.054861, 36.82726], [5.666302, -0.082707, 44.972861], [2.806349, 2.763257, 28.685226], [2.847514, 2.745639, 36.82726], [2.885639, 2.725975, 44.970396], [2.818682, -0.047045, 26.706211], [2.836741, -0.03699, 34.835273], [2.861183, -0.06338, 42.974898], [5.630553, 2.749124, 26.736133], [5.662164, 2.738291, 34.851551], [0.09266, 2.710599, 42.999745], [2.761424, 0.152291, 22.601033], [2.836298, -0.049856, 30.67578], [2.858288, -0.072731, 38.819247], [2.877635, 5.53149, 46.940176], [5.59818, 2.776536, 30.654264], [5.633865, 2.752988, 38.802969], [5.666685, 2.729147, 46.906195]]}}, "run_times": ["r²SCAN relaxation of a strained layer in the DFT code, 4 runs (20 atoms): 51 to 308 s each on 16 vCPUs (AMD EPYC, Intel Xeon).", "r²SCAN bands and permittivity of a strained layer in the DFT code, 2 runs (20 atoms): 96 to 206 s each on 16 vCPUs (AMD EPYC).", "r²SCAN, HSE06, dielectric-dependent hybrid and spin–orbit levels of a strained layer in the DFT code, 2 runs (20 atoms): 168 to 260 s each on 16 vCPUs (AMD EPYC, Intel Xeon).", "r²SCAN relaxation of the superlattice (120 atoms): 361 s on 16 vCPUs (AMD EPYC)."]}